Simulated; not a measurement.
{"formula": "C14H13N3O4S2", "space_group": "P-1", "property": "Bader charges", "method": {"name": "r²SCAN+rVV10, with Bader's analysis of the density", "program": "our DFT code", "known_error": "In our tests on over 100 crystals, our DFT code's and VASP's mean charges of an element differed by 0.01 e in the median, and by about 0.3 e at most, in perchlorates, where our DFT code's match a calculation with all the electrons."}, "notes": ["Sites are numbered by element in the order of the structure's list, and are given only where an element's atoms differ by 0.05 e or more.", "A Bader charge is not an oxidation state: in a salt it's usually smaller, and in an alloy it also counts how the atoms share the space.", "Our own script averages the atoms' charges, and gives any maximum of the density on a bond between two like atoms of a non-metal or metalloid to those atoms.", "The remaining notes are on the crystal's structure and ground state.", "In a crystal of molecules, the gap in r²SCAN+rVV10 was typically 35 to 45% narrower than by G₀W₀ in our tests."], "values": {"mean_charges_e": {"C": 0.27, "H": 0.15, "O": -1.29, "N": -1.33, "S": 1.74}, "charges_of_unlike_sites_e": {"C1": 0.37, "C2": 1.43, "C3": 0.66, "C4": 0.29, "C5": 0.99, "C6": 0.02, "C7": -0.21, "C8": 0.0, "C9": -0.23, "C10": 0.01, "C11": 0.48, "C12": -0.02, "C13": -0.01, "C14": 0.0, "H1": 0.65, "H2": 0.52, "H3": 0.06, "H4": 0.07, "H5": 0.09, "H6": 0.05, "H7": 0.05, "H8": 0.11, "H9": 0.05, "H10": 0.07, "H11": 0.09, "H12": 0.03, "H13": 0.04, "O1": -1.22, "O2": -1.19, "O3": -1.38, "O4": -1.38, "N1": -1.37, "N2": -1.36, "N3": -1.26, "S1": 0.31, "S2": 3.17}, "mean_basin_volumes_Å3": {"C": 9.4, "H": 5.7, "O": 17.0, "N": 13.5, "S": 14.8}}, "structure": {"cell": {"a": 6.738, "b": 7.971, "c": 13.423, "alpha": 86.7, "beta": 89.4, "gamma": 76.07}, "sites": [["C", "2i", 0.0482, 0.414, 0.2594], ["C", "2i", 0.0366, 0.423, 0.7953], ["C", "2i", 0.1423, 0.2706, 0.2089], ["C", "2i", 0.176, 0.6226, 0.6003], ["C", "2i", 0.1949, 0.1179, 0.7834], ["C", "2i", 0.2256, 0.1022, 0.26], ["C", "2i", 0.2559, 0.0868, 0.3638], ["C", "2i", 0.272, 0.9512, 0.2077], ["C", "2i", 0.3087, 0.853, 0.8876], ["C", "2i", 0.3193, 0.9278, 0.4156], ["C", "2i", 0.3267, 0.8388, 0.787], ["C", "2i", 0.3403, 0.7915, 0.2588], ["C", "2i", 0.3613, 0.7789, 0.3623], ["C", "2i", 0.365, 0.7134, 0.9677], ["H", "2i", 0.0868, 0.3952, 0.0858], ["H", "2i", 0.1124, 0.2935, 0.6659], ["H", "2i", 0.1916, 0.752, 0.6153], ["H", "2i", 0.1926, 0.6018, 0.5212], ["H", "2i", 0.2515, 0.9613, 0.1276], ["H", "2i", 0.2351, 0.7059, 0.0159], ["H", "2i", 0.2939, 0.5266, 0.6409], ["H", "2i", 0.3363, 0.9217, 0.496], ["H", "2i", 0.3754, 0.6747, 0.2176], ["H", "2i", 0.3915, 0.7187, 0.7523], ["H", "2i", 0.4112, 0.6534, 0.4014], ["H", "2i", 0.4154, 0.5895, 0.9333], ["H", "2i", 0.4906, 0.7308, 0.0139], ["O", "2i", 0.0356, 0.4103, 0.889], ["O", "2i", 0.1611, 0.2759, 0.1106], ["O", "2i", 0.1646, 0.2516, 0.5267], ["O", "2i", 0.3952, 0.3525, 0.4046], ["N", "2i", 0.0237, 0.4048, 0.3654], ["N", "2i", 0.1181, 0.283, 0.742], ["N", "2i", 0.2617, 0.9871, 0.7279], ["S", "2i", 0.2062, 0.0673, 0.9114], ["S", "2i", 0.2225, 0.2795, 0.4249]], "relaxed_in": "r²SCAN+rVV10", "starting_structure": "a measured one from the Crystallography Open Database"}, "ground_state": {"method": "r²SCAN+rVV10", "program": "our DFT code", "energy_above_hull_meV_per_atom": 244, "magnetic_order": "none"}, "notes_on_the_results": {"notes": ["The remaining notes are on the crystal's structure and ground state.", "Its volume ends 6% smaller than in the measured structure from which it began. The calculation leaves out thermal and zero-point expansion."]}, "run_times": {"this_property": ["Our DFT code, r²SCAN+rVV10 single point with Bader charges (72 atoms, 64 k-points): 33 s on 16 vCPUs (AMD EPYC)."]}}